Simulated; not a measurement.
{"formula": "NaGaUO5", "space_group": "C2/c", "property": "refractive index and optical absorption", "method": {"name": "r²SCAN with spin–orbit coupling, by independent particles, with the shift that would give HSE06's gap without the coupling, and without excitons, local fields or phonons", "program": "dft", "known_error": "In our tests it missed 15 measured gaps of compounds of Tl, Pb or Bi by 0.4 eV on average, mostly too low, and eight refractive indices were 4% too high."}, "notes": ["Each transition is smeared by 0.1 eV, which limits how well an onset is placed.", "The remaining notes are on the crystal's structure and ground state.", "Where empty 5f levels set the gap, that in r²SCAN can be far narrower than a hybrid functional's, and we haven't tested it against measurement.", "With spin–orbit coupling a gap in r²SCAN is usually too narrow, so it needn't be nearer the real one than the gap without."], "caution": "Some of these results are doubtful; see the notes after them.", "structure": {"cell": {"a": 6.982, "b": 9.335, "c": 7.881, "beta": 114.82}, "sites": [["Na", "4e", 0, 0.3348, 0.25], ["Ga", "4e", 0, 0.6872, 0.25], ["U", "4a", 0, 0, 0], ["O", "4e", 0, 0.0816, 0.25], ["O", "8f", 0.1109, 0.1972, 0.6249], ["O", "8f", 0.1931, 0.4366, 0.9148]], "relaxed_in": "r²SCAN", "starting_structure": "a calculated one from the Alexandria database"}, "values": {"refractive_index_at_long_wavelengths": 1.91, "electronic_permittivity": 3.65, "refractive_index_at_589_nm": 1.96, "refractive_index_at_589_nm_by_polarisation": {"along b": 1.94, "at 4° from a": 1.95, "nearly perpendicular to the ab plane": 1.99}, "birefringence_at_long_wavelengths": 0.035, "birefringence_at_589_nm": 0.046, "abbe_number": 24, "onset_of_direct_absorption_at_1_per_μm_eV": 3.66, "onset_above_band_gap_eV": 0.11, "onset_of_direct_absorption_at_10_per_μm_eV": 4.56, "direct_absorption_at_589_nm_per_μm": 0, "efficiency_of_an_ideal_solar_cell_0.5_μm_thick_by_direct_absorption_percent": 0.7}, "ground_state": {"method": "r²SCAN", "program": "dft", "energy_above_hull_meV_per_atom": 63, "magnetic_order": "none"}, "notes_on_the_results": {"notes": ["Every transition is moved up by 1.63 eV, which without the coupling would make the least direct gap 3.87 eV, as in HSE06. The coupling narrows r²SCAN's least direct gap by 0.32 eV, to 1.91 eV, which the shift makes 3.55 eV. It narrows r²SCAN's band gap by 0.32 eV, and the same change turns the 3.87 eV in HSE06 into 3.55 eV.", "Some polarisation reaches 1 per μm at 3.63 eV, and at 3.75 eV all of them do, a spread of 0.13 eV. The first polarisation lies along c and the last perpendicular to the bc plane, 89° apart.", "Up to 11 eV, the mean ε₂, smoothed by 0.1 eV, has peaks of 4.4 at 8.2 eV and 2.8 at 9.9 eV.", "Without the coupling, by the same functional and shift, absorption would reach 1 per μm at 4.35 eV, which is 0.48 eV above its band gap of 3.87 eV; the spread between polarisations would be 0.14 eV; the index at 589 nm would be 1.97; the Abbe number would be 24.9; a film's efficiency would be 0.0%.", "With an empty 5f shell, the real absorption can begin far under HSE06's gap. UO₃'s begins about 1 eV under it (Wei et al., Chem. Sci. 16, 6744, 2025), and uranyl salts absorb from 2.5 eV (Skrodzki et al., Sci. Rep. 8, 11629, 2018), though our HSE06 gives UO₂F₂ a gap of 5.0 eV. r²SCAN misplaces the f levels of uranium, so the transitions from or to them are unreliable."]}, "run_times": {"this_property": ["r²SCAN single point (16 atoms, 45 k-points): 23 s on 4 vCPUs (Intel Xeon).", "HSE06 single point with band energies (16 atoms, 45 k-points, bands at 5 k-points): 2.0 min on 16 vCPUs (Intel Xeon).", "r²SCAN+SOC single point with band energies (16 atoms, 45 k-points, with a search for the band edges over many further k-points): 27 s on 16 vCPUs (Intel Xeon).", "r²SCAN+SOC single point with independent-particle optics (16 atoms, 63 k-points, 1,701-point k-mesh for the optics, 148 empty bands): 44 min on 32 vCPUs (Intel Xeon).", "r²SCAN single point with independent-particle optics (16 atoms, 63 k-points, 1,701-point k-mesh for the optics, 140 bands): 2.1 min on 16 vCPUs (Intel Xeon).", "r²SCAN single point with independent-particle optics (16 atoms, 84 k-points, 140 bands, k·p interpolation between the k-points): 3.6 min on 4 vCPUs (Intel Xeon).", "Together these used 25 vCPU-hours."]}}